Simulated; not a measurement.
{"formula": "Ti2TaIr", "space_group": "P4_2/mmc", "property": "optical response and colour of a metal", "method": {"name": "r²SCAN", "program": "dft", "known_error": "In our tests on 21 metals, its reflectance near 633 nm missed the measured one by 4 percentage points in the median, but by 19 to 28 in copper, TiN and AuAl₂, and in an earlier test by 38 in VN."}, "notes": ["The spectrum is that of independent particles, without local fields or spin–orbit coupling. The free electrons' damping isn't calculated, but taken as 0.1 eV. The transitions between bands are smeared by 0.1 eV, and their lifetimes, which would smooth peaks and dips, are left out.", "A reflectance is a flat surface's at normal incidence, and the colour is that of its mirror reflection in daylight. They and ε are means over polarisations. The film is free-standing and has that mean ε, and the sunlight is AM1.5G. The sphere is far smaller than the wavelength, and a value for a range is a mean over photon energy.", "These are the figures of the magnetic order that is given, and can change much with that order. The plasma energy and colour can be far off if the moments are false.", "The lowest plasmon is taken as the first energy at which ε₁ rises through zero with an ε₂ under 2, or under 5 if that zero is sharp. The strongest peak of energy loss can lie far higher. Over 8 eV ε₁ often grazes zero, so the plasmon can be many eV wide, and another zero could have counted. Its energy hasn't been tested against measurement."], "caution": "The crystal's structure or ground state is in some doubt; see the notes after the results.", "values": {"unscreened_plasma_energy_of_free_electrons_eV": 3.9, "least_unscreened_plasma_energy_over_polarisations_eV": 3.71, "polarisation_of_plasmon_and_onset": "none, as they are those of the mean ε", "lowest_plasmon_eV": 21.98, "interband_onset_eV": null, "reflectance_percent": {"450 nm": 59, "550 nm": 65, "633 nm": 64, "650 nm": 63}, "permittivity_at_633_nm": {"ε1": -2.5, "ε2": 36}, "interband_ε2": {"0.5 eV": 70, "0.75 eV": 58, "1 eV": 38, "1.25 eV": 36, "1.5 eV": 41, "2 eV": 35, "3 eV": 14, "5 eV": 12}, "plasmonic_quality_−ε1/ε2_at_633_nm": 0.07, "colour_CIELAB": {"L*": 84, "a*": -3, "b*": 5, "C*": 6}, "sunlight_absorbed_by_an_opaque_piece_percent": 37, "daylight_through_a_10_nm_film_percent": 14, "width_of_hyperbolic_range_eV": 0.0, "absorption_of_a_small_sphere_in_water_um2_per_um3": {"400 to 700 nm": 13, "700 to 1350 nm": 3.5}, "mean_interband_ε2_from_800_to_2500_nm": 47}, "structure": {"cell": {"a": 5.032, "c": 5.088}, "sites": [["Ti", "4j", 0.2505, 0, 0], ["Ta", "2f", 0.5, 0.5, 0.25], ["Ir", "2c", 0, 0.5, 0]], "relaxed_in": "r²SCAN", "starting_structure": "a calculated one from the Open Quantum Materials Database"}, "ground_state": {"method": "r²SCAN", "program": "dft", "energy_above_hull_meV_per_atom": 0, "magnetic_order": "antiferromagnetic", "kind_of_order_is_decided_in_this_method": false}, "notes_on_the_results": {"notes": ["The free electrons' plasma energy is 3.90 eV (4.0 across c and 3.7 along c). The mean ε₁ first rises through zero at 1.01 eV, but with an ε₂ of 39 that is too damped to count as a plasmon. The lowest zero that is sharp, or has little loss, is the plasmon at 21.98 eV.", "Up to 8 eV, the mean ε₂ of the transitions between bands has a local peak of 15 at 4.5 eV. It is already over 1 at 0.3 eV, the lowest energy that is looked at, so no onset is given. A clear window, in which it stays under 1 just above the plasmon, is looked for only where the plasmon lies under 5 eV.", "At 633 nm, depending on the polarisation, it reflects 63% across c and 65% along c, a contrast of 3 points by the unrounded values.", "The absorption of a small sphere of it in water has no strong, clear peak between 0.5 and 5 eV, but rises to 45 μm² per μm³ by 5 eV. The sphere's plasmon needs ε₁ near −3.5 and a small ε₂.", "From 3.62 eV to 4.40 eV, ε₁ is negative for one polarisation and positive for another, and that is the widest of several such stretches. But to count as hyperbolic it has to be larger in size than ε₂ in both, and no such range is 0.05 eV wide. Within that stretch it comes nearest at 3.86 eV, where ε is 1.4 + 14i across c and −1.5 + 15i along c.", "The remaining notes are on the crystal's structure and ground state.", "The magnetic order is undecided, since the lowest states are too close to rank with confidence. DFT often gives a metal weak moments that the real one lacks, so this one's may not be real."]}, "run_times": {"this_property": ["r²SCAN single point with independent-particle optics (8 atoms, 686 k-points, 136 bands, k·p interpolation between the k-points, spin-polarised): 75 s on 16 vCPUs (AMD EPYC)."]}}